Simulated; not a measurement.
{"formula": "CuIn3Sn", "space_group": "C2/m", "property": "orbital make-up of the electronic states", "method": {"name": "r²SCAN, with Löwdin's projections of the states", "program": "our DFT code", "known_error": "In our tests on 61 crystals, our DFT code and VASP agreed within 0.05 eV on a centre and 1 point on a share nine times in ten, but another choice of orbitals often changes a share by 10 to 60% of itself, and typically moves a centre by 0.1 eV, or by 0.3 for an early metal's d and 0.7 for a metal's p."}, "notes": ["Our DFT code projects the states on free atoms' orbitals, made orthogonal by Löwdin's method, and our own script averages over energy, so counts and shares are approximate.", "A shell's centre is the mean energy of the middle 80% of its filled states, over all its element's atoms, and its marks are the means around their 10% and 90% points. Its count includes its share of the bonds, so a formally empty shell has one too.", "Energies are from the Fermi level, and states are counted down to −12 eV, or −17 for In 5s, In 5p, Sn 5s and Sn 5p. A shell may have gaps between its marks, so its centre is a mean and needn't be a level. Weight in a distant band can pull a mark far out, and the centre too.", "Densities of states are of both spins, and are converged to about 5%, except beside narrow peaks and in dips. Those at the Fermi level are averaged over about 0.1 eV, so beside a steep edge they take in its tail.", "The rest of the states lies in shells that aren't named, such as most elements' outer s, or in no orbital, as between the atoms. Most metals' empty p shells aren't projected on, so their neighbours' counts and shares take in part of that weight.", "These states are calculated without spin–orbit coupling, which would split In 5p and Sn 5p.", "The remaining notes are on the crystal's structure and ground state.", "r²SCAN puts grey tin, the reference for Sn, about 0.1 eV per atom too far below white tin, the metal (against the real difference in Mehl et al., arXiv:2010.07168). So a metal's formation energy can be about 0.1 eV too high for each Sn atom, as our fit to measured intermetallics also finds, with a wide scatter. That changes its energy above the hull only where elemental Sn is a competing phase."], "caution": "The crystal's structure or ground state is in some doubt; see the notes after the results.", "values": {"filled_shells": {"Cu 3d": {"electrons_per_atom": 9.7, "centre_eV": -3.48, "lower_mark_eV": -4.4, "upper_mark_eV": -2.7}, "In 5s": {"electrons_per_atom": 1.3, "centre_eV": -4.9, "lower_mark_eV": -8.5, "upper_mark_eV": -1.3}, "In 5p": {"electrons_per_atom": 1.8, "centre_eV": -3.48, "lower_mark_eV": -8.0, "upper_mark_eV": -0.6}, "Sn 5s": {"electrons_per_atom": 1.6, "centre_eV": -6.79, "lower_mark_eV": -9.9, "upper_mark_eV": -1.7}, "Sn 5p": {"electrons_per_atom": 2.6, "centre_eV": -3.23, "lower_mark_eV": -7.4, "upper_mark_eV": -0.6}}, "states_at_the_fermi_level_per_eV_per_atom": 0.36, "mean_states_per_eV_per_atom_in_ranges_from_the_fermi_level": {"−1.5 to 0 eV": 0.43, "−0.3 to 0 eV": 0.4, "0 to 0.3 eV": 0.36, "0 to 1.5 eV": 0.39}, "shares_at_the_fermi_level_percent": {"In 5p": 47, "Sn 5p": 21, "In 5s": 16, "Sn 5s": 5, "Cu 3d": 4, "the rest": 6}, "states_at_the_fermi_level_per_eV_per_atom_of_its_element": {"Cu 3d": 0.081, "In 5s": 0.096, "In 5p": 0.29, "Sn 5s": 0.087, "Sn 5p": 0.39}}, "structure": {"cell": {"a": 21.068, "b": 3.404, "c": 6.535, "beta": 91.16}, "sites": [["Cu", "4i", 0.0543, 0, 0.4235], ["In", "4i", 0.1204, 0, 0.0721], ["In", "4i", 0.2381, 0, 0.7953], ["In", "4i", 0.347, 0, 0.5071], ["Sn", "4i", 0.4696, 0, 0.2408]], "relaxed_in": "r²SCAN", "starting_structure": "a calculated one from the Alexandria database"}, "ground_state": {"method": "r²SCAN", "program": "our DFT code", "energy_above_hull_meV_per_atom": 92, "magnetic_order": "none"}, "notes_on_the_results": {"notes": ["Within 1.5 eV of the Fermi level the density of states, per eV and atom and averaged over about 0.1 eV, is highest (0.47) at −0.85 eV. Within 1.5 eV of the Fermi level it is lowest (0.35) at +0.20 eV.", "The remaining notes are on the crystal's structure and ground state.", "The crystal's relaxation moved far from the starting structure."]}, "run_times": {"this_property": ["Our DFT code, r²SCAN single point with density of states (10 atoms, 726 k-points, 4,000-point k-mesh for the density of states): 2.0 min on 16 vCPUs (AMD EPYC)."]}}